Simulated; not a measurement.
{"molecule": "BMe2(PH3)", "what": "The cross section and rate for the ionisation of dimethyl(phosphine)boron by electrons, with its polarisability, in the gas", "formula": "C2H9BP", "ligands": {"Me": "methyl", "PH3": "phosphine"}, "about": "Each species is calculated as one molecule in vacuum, in its lowest form found. Molecules are chosen to fill series, and some have never been made.", "series": ["The ions of MMe2(PH3), in the gas", "The ions of B(PH3)X2, in the gas", "The ions of BMe2L (L neutral), in the gas", "The ions of BMeₙ(PH3), in the gas"], "method": {"structure": "The lowest form found of the neutral, a doublet, from starts that the learned potential OrbMol-v2 proposed. It was relaxed in ωB97X-D3(BJ), in PySCF.", "cross_section": "The binary-encounter-Bethe (BEB) model of Kim and Rudd (Phys. Rev. A 50, 3954), a formula with no fitted constant, on the binding and kinetic energies of Hartree–Fock orbitals from PySCF 2.15.1. Those are in def2-TZVP. The level with the largest share (99%) of the orbital that ωB97X-D3(BJ)'s ion lacks is moved to ωB97M-V's vertical ionisation energy, as is any that lies above that, and the others keep Hartree–Fock's energies, which are often too deep. The rates depend strongly on those levels, so they're rougher than the peak. It's the total over all the ions that a collision gives, but leaves out excitation followed by autoionisation. Orbitals of like energies are listed together. Atoms beyond Ne have that basis uncontracted, and SBKJC core potentials, after Huo and Kim (Chem. Phys. Lett. 319, 576). Ionisation from those cores is left out.", "on_G₀W₀'s_levels": "The same sum, on ωB97X-D3(BJ)'s orbitals in that basis, with their binding energies from PySCF's G₀W₀ (density-fitted, by analytic continuation), and with no level moved. Each estimates a band of the photoelectron spectrum, without spin–orbit coupling, though beyond about 20 eV a real band often breaks up into satellites. Levels that DFT puts deeper than 40 eV only keep DFT's energies, and are marked so. A level's make-up is Löwdin's, in the free atoms' orbitals. Each spin has levels of its own, which only roughly stand for the ion's multiplets.", "dipole_and_polarisability": "ωB97M-V without its VV10 term, in PySCF, with all electrons in x2c-TZVPPall and diffuse functions. The polarisability is the electronic part alone, from the dipole in small static fields."}, "checks_against_measurements": ["On 13 measured peak cross sections of main-group molecules (etchants, CO2 and halides of Si, Ga, Ge and Sn), BEB on Hartree–Fock's levels is off by a mean of 1.54 Å² (20.6%), and it misses the limits that were set beforehand (20% in values, 50% in their differences, and 85% of those with the right sign). Its mean signed error is -9.8%, and its largest is 3.71 Å². Its differences between related molecules are 38% off, and 10 of the 11 that are clearly not zero have the right sign. On those 13, BEB on G₀W₀'s levels is off by 22.7%, and misses the limits too. On 7 more (alcohols, oxides of nitrogen and C2H2), which are too few to judge, the two are off by 12.5% and 20.6%, or 16.1% and 19.5% with a rough value for SiMe4.", "The rates, and the cross sections away from the peak, aren't checked.", "On 240 measured photoelectron bands up to 20 eV, of 50 small closed-shell molecules with no metal (matched in order), G₀W₀ is off by a mean of 0.24 eV (1.6%) and at most 1.0 eV, which passes the limit of 3% that was set beforehand. On 58 measured first bands of closed shells, many with heavy atoms, G₀W₀ is off by a mean of 0.15 eV (1.3%) and at most 0.5 eV, which passes the limit of 3% that was set beforehand. Radicals' aren't checked.", "On 16 measured polarisabilities (of hydrides, halides, three metallocenes and OsO4), ωB97M-V is off by a mean of 0.31 Å³ (3.6%), which passes the limit of 6% that was set beforehand, as do its trends. It had no case like this one, so this counts as unchecked."], "vertical_ionisation_energy_eV": {"ωB97M-V": 5.94, "PBE0-D3(BJ)": 6.1, "r²SCAN-D4": 6.17, "B2GP-PLYP-D3(BJ)": 5.95, "CCSD(T)": 6.0}, "Hartree–Fock_orbitals_[binding_eV,kinetic_eV,electrons]": [[6.3, 20.2, 1, "moved to the ionisation energy"], [11.6, 26.7, 1], [11.9, 26.9, 1], [11.9, 31.4, 2], [13.9, 25.8, 4], [14.2, 22.1, 1], [14.5, 22.6, 1], [14.6, 18.9, 1], [15.0, 23.6, 2], [15.6, 17.4, 2], [15.9, 17.0, 1], [16.4, 25.7, 1], [17.4, 24.6, 1], [24.1, 14.7, 1], [24.3, 17.0, 1], [24.5, 33.5, 2], [25.8, 27.1, 2], [205.5, 296.6, 2], [304.3, 435.9, 4]], "BEB_cross_section_Å²": {"8 eV": 0.632, "10 eV": 1.15, "12 eV": 1.58, "15 eV": 2.76, "20 eV": 5.83, "30 eV": 9.96, "50 eV": 13.0, "70 eV": 13.3, "100 eV": 12.6, "200 eV": 9.59, "500 eV": 5.44, "1000 eV": 3.25}, "its_peak": {"eV": 66, "Å²": 13.3}, "BEB_rate_coefficient_for_Maxwellian_electrons_m³_per_s": {"kT = 2 eV": {"value": 1.4e-15, "with_the_methods'_highest_and_lowest_ionisation_energies": [1.2e-15, 1.4e-15]}, "kT = 3 eV": {"value": 6e-15, "with_the_methods'_highest_and_lowest_ionisation_energies": [5.4e-15, 6e-15]}, "kT = 5 eV": {"value": 2.6e-14, "with_the_methods'_highest_and_lowest_ionisation_energies": [2.4e-14, 2.6e-14]}, "kT = 10 eV": {"value": 1.1e-13, "with_the_methods'_highest_and_lowest_ionisation_energies": [1e-13, 1.1e-13]}}, "on_G₀W₀'s_levels": {"G₀W₀_levels_[binding_eV,kinetic_eV,electrons,make-up]": [[6.2, 21.2, 1, "51% B 2p, 31% H 1s"], [11.0, 27.4, 1, "36% C 2p, 23% P 3p"], [11.0, 31.9, 2, "60% C 2p, 20% B 2p"], [11.2, 27.6, 1, "38% C 2p, 21% P 3p"], [13.1, 26.4, 4, "55% C 2p, 40% H 1s"], [13.6, 23.1, 2, "44% C 2p, 40% H 1s"], [14.0, 21.0, 1, "36% H 1s, 34% C 2p"], [14.1, 21.4, 1, "37% C 2p, 36% H 1s"], [14.1, 24.4, 1, "55% C 2p, 29% H 1s"], [14.5, 17.6, 1, "40% H 1s, 37% P 3p"], [15.0, 17.0, 2, "46% H 1s, 42% P 3p"], [15.1, 25.5, 1, "30% P 3p, 28% C 2p"], [15.7, 25.0, 1, "32% P 3p, 24% C 2p"], [21.6, 22.2, 2, "34% H 1s, 26% P 3s"], [21.6, 34.3, 2, "49% C 2s, 34% H 1s"], [22.6, 21.3, 2, "30% H 1s, 28% P 3s"], [185.3, 296.2, 2, "99% B 1s", "DFT's"], [278.4, 435.5, 4, "99% C 1s", "DFT's"]], "BEB_cross_section_Å²": {"8 eV": 0.511, "10 eV": 0.995, "12 eV": 1.57, "15 eV": 3.11, "20 eV": 6.61, "30 eV": 11.2, "50 eV": 14.3, "70 eV": 14.6, "100 eV": 13.7, "200 eV": 10.4, "500 eV": 5.85, "1000 eV": 3.49}, "its_peak": {"eV": 64, "Å²": 14.6}, "BEB_rate_coefficient_for_Maxwellian_electrons_m³_per_s": {"kT = 2 eV": 1.3e-15, "kT = 3 eV": 6e-15, "kT = 5 eV": 2.8e-14, "kT = 10 eV": 1.2e-13}, "agreement": "Its first level, at 6.15 eV, is 3% above ωB97M-V's vertical ionisation energy. Its peak is 10% above that on Hartree–Fock's levels, and its rate at kT = 3 eV is 1% below theirs."}, "in_ωB97M-V": {"dipole_moment_D": 2.16, "mean_polarisability_Å³": 11.6}, "atoms_in_ωB97X-D3(BJ)_Å": "B 0.000 0.000 0.000; C 1.000 -1.228 0.125; H 1.415 -1.280 1.148; H 0.486 -2.193 -0.041; H 1.855 -1.198 -0.572; C -1.219 0.241 0.990; H -0.867 0.231 2.038; H -1.972 -0.566 0.917; H -1.755 1.193 0.836; P 0.075 1.023 -1.547; H -0.581 0.769 -2.810; H -0.398 2.341 -1.379; H 1.378 1.169 -2.068", "run_times": ["ωB97X-D3(BJ) relaxations of a neutral species, with its vibrations, and its single points in four functionals and with spin–orbit coupling, and its ions at that structure, its Hartree–Fock orbitals and its dipole in small fields, in PySCF (13 atoms): 639 s on 4 vCPUs (AMD EPYC).", "ωB97X-D3(BJ) single points of a neutral and its cation, with the neutral's Hartree–Fock orbitals and G0W0 levels, in PySCF (13 atoms): 57 s on 4 vCPUs (AMD EPYC)."]}